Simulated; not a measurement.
{"formula": "LuCu2O4", "space_group": "C2/c", "property": "relaxed structure and formation energy", "method": {"name": "r²SCAN", "program": "dft", "known_error": "On oxides and halides in our tests, it missed measured formation enthalpies by 0.07 eV per atom and volumes by 1% on average. Its competing phases and elements may have used any of our builds. Put on one zero, their energies agreed within 0.13 meV per atom in nine of ten, but about one magnetic run in fifty ended in another state."}, "notes": ["A learned potential took the relaxation's first steps, and DFT finished it. No distortion of lower symmetry was looked for, except any that an order of spins or orbitals brings, so the crystal may be unstable against one.", "The hull is built from a list of measured and predicted phases of these elements, in the same method. Most of those were relaxed by a learned potential and then loosely by DFT, which in a few left the potential's cell as it was.", "In our tests the cohesive energies of 22 transition metals missed by 0.4 eV per atom on average, and a compound carries its elements' errors in proportion.", "A label such as Cu1 counts that element's sites, in the structure's order.", "The formation energy is relative to hcp Lu (ferromagnetic in r²SCAN, unlike the real metal; the moments lower that metal by about 25 meV per Lu atom), fcc Cu and O₂ molecules.", "r²SCAN can choose the wrong magnetic order, or give one to a crystal that really has none."], "caution": "Some of these results are doubtful; see the notes after them.", "structure": {"cell": {"a": 7.741, "b": 9.492, "c": 5.531, "beta": 133.64}, "sites": [["Lu", "4e", 0, 0.3752, 0.25], ["Cu", "4a", 0, 0, 0], ["Cu", "4c", 0.25, 0.25, 0], ["O", "8f", 0.1563, 0.1794, 0.2028], ["O", "8f", 0.2055, 0.4258, 0.0965]], "relaxed_in": "r²SCAN", "before_relaxation": {"source": "a guess, made by putting other elements into another crystal's structure, and relaxing or resizing it with learned potentials", "space_group": "C2/c", "cell": {"a": 7.81, "b": 9.478, "c": 5.564, "beta": 134.55}, "sites": [["Lu", "4e", 0, 0.3749, 0.25], ["Cu", "4a", 0, 0, 0], ["Cu", "4c", 0.25, 0.25, 0], ["O", "8f", 0.1487, 0.1775, 0.195], ["O", "8f", 0.2062, 0.4276, 0.1022]]}}, "values": {"formation_energy_eV_per_atom": -1.887, "energy_above_hull_meV_per_atom": 0, "cohesive_energy_eV_per_atom": 5.24, "band_gap_eV": 0.38, "gap_is_direct": false, "least_direct_gap_eV": 0.45, "density_g_per_cm3": 8.27, "volume_Å3_per_atom": 10.51, "magnetic_order": "antiferromagnetic", "kind_of_order_is_decided_in_this_method": true, "net_moment_μB_per_formula_unit": 0.0, "dimensions_of_bonding": 3, "is_polar": false, "nearest_neighbours_Å": {"Cu–O": 1.83, "Lu–O": 2.31}, "neighbours": {"Lu": "8 O at 2.31 to 2.36 Å [distorted LuO₈ triangular dodecahedron]", "Cu1": "6 O (2 at 1.91, 2 at 1.94 and 2 at 2.77 Å) and 2 Cu at 2.77 Å [CuO₄ square, angles 83 to 97°; 2 more O at 3.13 Å]", "Cu2": "4 O (2 at 1.83 and 2 at 1.86 Å) and 2 Cu at 2.80 Å [CuO₄ square, angles 86 to 94°]", "O1": "2 Cu at 1.83 and 1.94 Å (109° apart) and 2 Lu at 2.32 and 2.33 Å", "O2": "3 Cu (1 at 1.86, 1 at 1.91 and 1 at 2.77 Å, the nearest two 111° apart) and 2 Lu at 2.31 and 2.36 Å"}, "shortest_distances_of_other_pairs_Å": {"Lu–Cu": 3.28, "Lu–Lu": 3.64}, "lowest_mixture_of_other_formulas": [{"formula": "Cu3O4", "space_group": "P2_1/c", "share_of_atoms": 0.5, "formation_energy_eV_per_atom": -0.668, "structure_is_by_analogy": true}, {"formula": "Lu2O3", "space_group": "Ia-3", "share_of_atoms": 0.357, "formation_energy_eV_per_atom": -3.86, "structure_is_from": "the Materials Project"}, {"formula": "CuO", "space_group": "C2/c", "share_of_atoms": 0.143, "formation_energy_eV_per_atom": -0.771, "structure_is_from": "the Materials Project"}], "energy_above_that_mixture_meV_per_atom": -65}, "notes_on_the_results": {"notes": ["Through its 8 O, Lu shares edges with 4 Lu and 6 Cu, and corners with 8 Cu. Through its 6 O, Cu1 shares edges with 4 Lu and 4 Cu, and corners with 4 Lu and 2 Cu (Cu–O–Cu 111°). Through its 4 O, Cu2 shares edges with 2 Lu and 2 Cu, and corners with 4 Lu and 2 Cu (Cu–O–Cu 111°).", "Another structure of this formula, one from the Materials Project in space group I4_1/a, is level with the crystal, and has nearly the same volume.", "The relaxed crystal is itself among the listed phases, one built by analogy with a form of TmCu₂O₄.", "The band gap is indirect, from a point near k = (0.31, 0.76, −0.04) to the zone-boundary point k = (0, 1, 0). The least direct gap lies at a point near k = (0.11, 1, 0.05). Here k is in the reciprocal axes of the conventional cell.", "Without a U, the gap in r²SCAN of a compound with moments on an open d shell can be several times too narrow."]}, "run_times": {"relaxation_and_ground_state": ["The learned potential PET-MAD, first guess at the structure, which DFT may not use (14 atoms): 10 s on 4 vCPUs (Intel Xeon).", "r²SCAN single point (14 atoms, 4×4×4 k-mesh, spin-polarised): 40 s on 4 vCPUs (AMD EPYC).", "r²SCAN relaxation, 2 runs (14 atoms, 245 k-points, spin-polarised): 21 s (5 steps) and 29 s (12 steps) on 16 vCPUs (AMD EPYC).", "r²SCAN single point (14 atoms, 180 k-points, light settings): 18 s on 4 vCPUs (AMD EPYC).", "r²SCAN single point, 18 runs (spin-polarised): from 8 s (14 atoms, 180 k-points, light settings) to 41 s (56 atoms, 54 k-points, light settings) on 16 vCPUs (AMD EPYC), summing to 6.2 min.", "r²SCAN single point with band energies, 2 runs (14 atoms, 245 k-points, spin-polarised): 19 s (bands at 38 k-points) and 44 s (bands at 448 k-points) on 16 vCPUs (AMD EPYC).", "Together these used 2.2 vCPU-hours."]}}